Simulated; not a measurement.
{"formula": "Zr2Rh3Ir3", "space_group": "Pmmm", "property": "electric field gradients and quadrupole couplings", "method": {"name": "r²SCAN", "program": "dft", "known_error": "These runs use's own PAW data, which differ from the ground state's."}, "notes": ["The gradients are for atoms at rest. Vzz is the tensor's principal value of largest size. A coupling is the size of eQVzz/h, for the isotope's tabulated quadrupole moment Q (Stone, IAEA, INDC(NDS)-0833, 2021). A site's number counts its element's sites in the structure's order.", "Spin–orbit coupling is left out, which can move the gradients at and beside Ir. In our tests it moved some heavy elements' by next to nothing, and Bi's in Bi₂Se₃ by over half."], "caution": "Some of these results are doubtful; see the notes after them.", "values": {"sites": {"Zr": {"Vzz_1e21_V_per_m2": -1.26, "asymmetry": 0.95, "isotope": "91Zr", "quadrupole_coupling_size_MHz": 5.38, "highest_NQR_line_MHz": 1.43}, "Rh1": {"Vzz_1e21_V_per_m2": -3.87, "asymmetry": 0.3}, "Rh2": {"Vzz_1e21_V_per_m2": -3.26, "asymmetry": 0.17}, "Ir1": {"Vzz_1e21_V_per_m2": -6.37, "asymmetry": 0.5, "Vzz_axis": "along b", "isotope": "191Ir", "quadrupole_coupling_size_MHz": 126, "highest_NQR_line_MHz": 65.4}, "Ir2": {"Vzz_1e21_V_per_m2": -9.66, "asymmetry": 0.11, "Vzz_axis": "along a", "isotope": "191Ir", "quadrupole_coupling_size_MHz": 191, "highest_NQR_line_MHz": 95.5}, "Ir3": {"Vzz_1e21_V_per_m2": -6.97, "asymmetry": 0.59, "Vzz_axis": "along a", "isotope": "191Ir", "quadrupole_coupling_size_MHz": 138, "highest_NQR_line_MHz": 72.7}}}, "structure": {"cell": {"a": 3.938, "b": 3.938, "c": 7.901}, "sites": [["Zr", "2q", 0, 0, 0.249], ["Rh", "1b", 0.5, 0, 0], ["Rh", "2t", 0.5, 0.5, 0.25], ["Ir", "1d", 0.5, 0, 0.5], ["Ir", "1e", 0, 0.5, 0], ["Ir", "1g", 0, 0.5, 0.5]], "relaxed_in": "r²SCAN", "starting_structure": "a calculated one from the Alexandria database"}, "ground_state": {"method": "r²SCAN", "program": "dft", "energy_above_hull_meV_per_atom": 0, "magnetic_order": "none"}, "notes_on_the_results": {"notes": ["At Ir1, a coarser mesh of k-points changes the gradient by 7%.", "By Löwdin's projections in the DFT code, Ir1's d orbitals hold 7.93 electrons, and dxy + dx²−y² − (dxz + dyz)/2 − dz² is +0.08, with z along the axis of Vzz; Ir2's d orbitals hold 7.96 electrons, and dxy + dx²−y² − (dxz + dyz)/2 − dz² is +0.07, with z along the axis of Vzz; Ir3's d orbitals hold 7.93 electrons, and dxy + dx²−y² − (dxz + dyz)/2 − dz² is +0.08, with z along the axis of Vzz. These counts move charge from anions to cations, so they compare only between sites with like neighbours, and to about 0.03 electron. A positive imbalance makes Vzz more positive, but uneven p orbitals, which aren't counted, often outweigh it.", "The gradient at Ir1, Ir2 and Ir3 is less sure than the known error says.", "At Zr, Rh1 and Rh2, a coarser mesh of k-points may change the gradient by up to a quarter, or by 0.04 × 10²¹ V/m² where it is small.", "Where the asymmetry is near 1, Vzz's sign and axis say little."]}, "run_times": {"this_property": ["r²SCAN single point with electric field gradients (8 atoms, 3,150 k-points): 1.7 min on 4 vCPUs (Intel Xeon).", "r²SCAN single point with electric field gradients on a coarser k-mesh as a check (8 atoms, 1,408 k-points): 1.7 min on 4 vCPUs (Intel Xeon).", "r²SCAN single point (8 atoms, 700 k-points): 67 s on 4 vCPUs (Intel Xeon).", "Together these used 18 vCPU-minutes."]}}